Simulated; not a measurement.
{"formula": "Rb2CoRh2S4", "space_group": "Fmmm", "property": "band gap", "method": {"name": "HSE06, without phonons or spin–orbit coupling", "program": "dft", "known_error": "In our tests on 44 magnetic insulators of 3d metals, HSE06 missed the measured gap, mostly an edge of absorption, by 0.7 eV on average, and was usually too wide."}, "notes": ["The least direct gap is taken within one spin.", "HSE06 can open a false gap in a magnetic chalcogenide, pnictide or intermetallic compound of V, Cr, Fe, Co or Ni that is really a metal, or make a real gap far too wide: in one of our tests three times the measured one.", "Coordinates of k are in the reciprocal axes of the conventional cell.", "The remaining notes are on the crystal's structure and ground state.", "r²SCAN's large moments can open a gap in a chalcogenide or pnictide of Fe, Co or Ni that is really a metal, as FeSe is, though a real gap may also be over twice as wide.", "r²SCAN can choose the wrong magnetic order, or give one to a crystal that really has none."], "caution": "The crystal's structure or ground state is in some doubt; see the notes after the results.", "values": {"band_gap_eV": 1.14, "gap_type": "between opposite spins", "valence_top_at": "zone-boundary point k = (0, 1, 1)", "conduction_bottom_at": "zone-boundary point k = (0, 1, 0)", "least_direct_gap_eV": 1.35, "least_direct_gap_at": "zone-boundary point k = (0, 1, 0)"}, "structure": {"cell": {"a": 6.034, "b": 9.975, "c": 14.031}, "sites": [["Rb", "8i", 0, 0, 0.3401], ["Co", "4a", 0, 0, 0], ["Rh", "8e", 0.25, 0.25, 0], ["S", "16m", 0, 0.1603, 0.1092]], "relaxed_in": "r²SCAN", "starting_structure": "a calculated one from the Open Quantum Materials Database"}, "ground_state": {"method": "r²SCAN", "program": "dft", "energy_above_hull_meV_per_atom": 0, "band_gap_eV": 0.37, "magnetic_order": "ferromagnetic", "kind_of_order_is_decided_in_this_method": false}, "notes_on_the_results": {"notes": ["The valence top is in the majority spin, and the conduction bottom in the other.", "The remaining notes are on the crystal's structure and ground state.", "The magnetic order is undecided, since the lowest states are too close to rank with confidence.", "The gap depends on the order: in r²SCAN and on the same k-points, another state, with opposed spins and no net moment, has a gap that is 0.07 eV wider."]}, "run_times": {"this_property": ["HSE06 single point with band energies (9 atoms, 45 k-points, bands at 5 k-points, spin-polarised): 21 s on 16 vCPUs (AMD EPYC)."]}}